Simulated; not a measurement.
{"subject": "Segregation of Cu to the coincidence interface of Ru(0001) with Ti-terminated TiN(111)", "series": ["Guests at the coincidence interface of Ru(0001) with Ti-terminated TiN(111), in which the guest changes", "Cu at the interfaces of Ru (hcp), in which the other material or the faces that meet changes"], "method": "Plane-wave PAW r²SCAN, at a cutoff of 510 eV, with no spin–orbit coupling, zero-point energy or entropy. The periodic cell has 187 sites and one guest for every 1.01 nm² of the interface, 10.8 Å from its images. Its size is fixed, and its second interface, whose atoms are held, is 12.9 Å away across the Ru. The learned potential PET-MAD proposed forms at the interface from 27 starts. r²SCAN relaxed 7 of those forms, mostly the likeliest to be lowest. The perfect crystal, in a cell of 96 sites, was searched likewise. The starts had the guest both on sites and in holes, and an atom that it replaces goes to the perfect crystal. A guest beside a vacancy wasn't tried, and a large one may lie lower there. Nor was it tried on the sites of the TiN or inside that, where it may lie lower. Relaxations ran to 0.015 eV/Å, looser than the program's default, on 4 k-points with a Gaussian smearing of 0.25 eV. Each energy is a single point on 25 k-points, at a smearing of 0.15 eV, with a search for lower electronic states, extrapolated to no smearing. In those the program solves a few k-points and interpolates to the rest, which isn't its default, and the search's trials take a coarser mesh. The other cells' meshes are about as dense. The other methods are such single points on r²SCAN's lowest structures, scaled to their own volume of Ru: PBEsol (480 eV, lengths × 0.9954) and RPBE (480 eV, lengths × 1.0116). Neighbours are an element's atoms up to 1.25 times as far as its nearest. A segregation energy is a form's energy less that of the guest's lowest form in the perfect crystal, so a negative one means that the interface binds it. Whether the guest would dissolve or precipitate isn't tested.", "known_errors": "In our tests on 6 cases at interfaces, twice the area moved the lowest segregation energy by 0.04 eV on average (8% of the mean size, and at most 0.11 eV), and the change in the work of separation by 0.07 eV on average (8% of the mean size, and at most 0.18 eV). Harder searches on other potentials found a form over 0.05 eV lower, in the bulk or at the interface, in none of 20 random cases, and on the faces in 4 of 20. None of those tests had a compound wire or SiO2. ", "lab_check": "Too few measurements could be compared to pass or fail our segregation energies at interfaces. Against the only one, a loosely measured enthalpy at Al's interface with Al₂O₃, r²SCAN bound the guest too weakly, by 57% of the measured size.", "clean_interface": {"method": "r²SCAN", "surface_cells_of_wire_and_partner": [16, 13], "angle_between_their_shortest_lattice_vectors_deg": 13.9, "wire_strain_percent": 0, "partner_principal_strains_percent": [0.3, 0.3], "wire_thickness_A": 12.9, "partner_thickness_A": 9.5, "wire_atoms_in_a_full_layer": 16, "wire_atoms_added_at_the_interface": 0, "wires_outer_layers": [{"atoms": 16, "spacing_from_the_partners_first_layer_A": 2.24}], "pairs_across_the_interface": {"Ru-N": {"shortest_A": 3.45}, "Ru-Ti": {"shortest_A": 2.41, "within_3.67_A": {"pairs_per_nm2": 53.3, "mean_A": 2.99}}}, "work_of_separation_J_m2": 5.19, "work_of_parting_one_layer_within_the_wire_J_m2": 4.95, "found_by": "learned potentials' searches over translations and the number of the wire's atoms, with the lowest forms relaxed in r²SCAN. The orientation and termination were chosen, and the interface was kept sharp."}, "in_the_perfect_crystal": [{"form": "in place of Ru", "r²SCAN": {"site_without_the_guest": {"neighbours": "12 Ru at a mean 2.67 Å", "Voronoi_volume_A3": 13.5}, "guest_to_neighbours_A": {"Ru": [2.65, 2.65, 2.65, 2.65, 2.65, 2.65, 2.71, 2.71, 2.71, 2.71, 2.71, 2.71]}, "guest_Voronoi_volume_A3": 13.6, "largest_move_of_the_host_A": 0.02, "guest_Bader_charge_e": 0.07, "guest_Hirshfeld_moment_muB": 0.0}, "PBEsol": {"guest_Hirshfeld_moment_muB": 0.0}, "RPBE": {"guest_Hirshfeld_moment_muB": 0.0}}], "at_the_interface": [{"form": "in place of Ru, 1.2 Å from the plane", "such_places_per_nm2": 2.96, "r²SCAN": {"site_without_the_guest": {"neighbours": "1 Ti at a mean 2.41 Å and 9 Ru at a mean 2.66 Å", "Voronoi_volume_A3": 14.1}, "guest_to_neighbours_A": {"Ti": [2.44], "Ru": [2.55, 2.56, 2.6, 2.66, 2.67, 2.67, 2.67, 2.68, 2.74]}, "guest_Voronoi_volume_A3": 13.9, "largest_move_of_the_host_A": 0.06, "guest_Bader_charge_e": -0.2, "guest_Hirshfeld_moment_muB": 0.0}, "PBEsol": {"guest_Hirshfeld_moment_muB": 0.0}, "RPBE": {"guest_Hirshfeld_moment_muB": 0.0}}, {"form": "in place of Ru, 1.1 Å from the plane", "such_places_per_nm2": 0.99, "r²SCAN": {"site_without_the_guest": {"neighbours": "9 Ru at a mean 2.67 Å, 3 Ti at a mean 2.83 Å and 1 N at a mean 3.45 Å", "Voronoi_volume_A3": 14.0}, "guest_to_neighbours_A": {"Ru": [2.64, 2.64, 2.64, 2.67, 2.68, 2.68, 2.74, 2.74, 2.75], "Ti": [2.79, 2.8, 2.8], "N": [3.36]}, "guest_Voronoi_volume_A3": 14.1, "largest_move_of_the_host_A": 0.04, "guest_Bader_charge_e": -0.25, "guest_Hirshfeld_moment_muB": 0.0}}, {"form": "in place of Ru, 1.1 Å from the plane (the roomiest site)", "such_places_per_nm2": 2.96, "r²SCAN": {"site_without_the_guest": {"neighbours": "2 Ti at a mean 2.71 Å, 9 Ru at a mean 2.69 Å and 3 N at a mean 3.95 Å", "Voronoi_volume_A3": 14.3}, "guest_to_neighbours_A": {"Ti": [2.58, 2.87, 3.22], "Ru": [2.62, 2.63, 2.66, 2.66, 2.68, 2.68, 2.71, 2.76, 2.8], "N": [3.45, 4.14, 4.31]}, "guest_Voronoi_volume_A3": 14.3, "largest_move_of_the_host_A": 0.07, "guest_Bader_charge_e": -0.23, "guest_Hirshfeld_moment_muB": 0.0}}, {"form": "in place of Ru, 1.1 Å from the plane", "such_places_per_nm2": 2.96, "r²SCAN": {"site_without_the_guest": {"neighbours": "2 Ti at a mean 2.71 Å, 9 Ru at a mean 2.69 Å and 3 N at a mean 3.97 Å", "Voronoi_volume_A3": 14.2}, "guest_to_neighbours_A": {"Ti": [2.57, 2.88], "Ru": [2.63, 2.63, 2.64, 2.65, 2.66, 2.7, 2.74, 2.76, 2.8], "N": [3.44, 4.1]}, "guest_Voronoi_volume_A3": 14.3, "largest_move_of_the_host_A": 0.05, "guest_Bader_charge_e": -0.22, "guest_Hirshfeld_moment_muB": 0.0}}, {"form": "in place of Ru, 1.1 Å from the plane", "such_places_per_nm2": 2.96, "r²SCAN": {"site_without_the_guest": {"neighbours": "1 Ti at a mean 2.45 Å and 9 Ru at a mean 2.70 Å", "Voronoi_volume_A3": 14.2}, "guest_to_neighbours_A": {"Ti": [2.5, 3.11], "Ru": [2.59, 2.66, 2.66, 2.67, 2.7, 2.71, 2.72, 2.75, 2.79]}, "guest_Voronoi_volume_A3": 14.4, "largest_move_of_the_host_A": 0.04, "guest_Bader_charge_e": -0.23, "guest_Hirshfeld_moment_muB": 0.0}}, {"form": "in place of Ru, 1.1 Å from the plane", "such_places_per_nm2": 2.96, "r²SCAN": {"site_without_the_guest": {"neighbours": "9 Ru at a mean 2.70 Å, 3 Ti at a mean 2.80 Å and 3 N at a mean 3.81 Å", "Voronoi_volume_A3": 14.2}, "guest_to_neighbours_A": {"Ru": [2.66, 2.66, 2.67, 2.71, 2.71, 2.71, 2.74, 2.75, 2.81], "Ti": [2.69, 2.69, 3.0], "N": [3.62, 3.85, 3.91]}, "guest_Voronoi_volume_A3": 14.4, "largest_move_of_the_host_A": 0.03, "guest_Bader_charge_e": -0.29, "guest_Hirshfeld_moment_muB": 0.0}}, {"form": "in place of Ru, 3.3 Å from the plane (the tightest site)", "such_places_per_nm2": 2.96, "r²SCAN": {"site_without_the_guest": {"neighbours": "12 Ru at a mean 2.66 Å", "Voronoi_volume_A3": 13.3}, "guest_to_neighbours_A": {"Ru": [2.57, 2.59, 2.59, 2.64, 2.64, 2.66, 2.68, 2.69, 2.69, 2.72, 2.75, 2.75]}, "guest_Voronoi_volume_A3": 13.3, "largest_move_of_the_host_A": 0.08, "guest_Bader_charge_e": 0.09, "guest_Hirshfeld_moment_muB": 0.0}}], "cohesion": {"method": "The cell is parted between its two materials by 13 Å of vacuum, with a dipole correction, and relaxed. The change in the work of separation is the guest's energy on the faces less that in its lowest form at the interface (Rice and Wang's measure), so a positive one strengthens it and a negative one embrittles it. This is ideal brittle parting, with no plasticity, and it matters only as far as the guest gathers there. r²SCAN relaxed 3 of the potential's forms on the faces. The two materials stay joined at the cell's second interface.", "lab_check": "This sort missed its lab check, of the sign of a guest's effect on adhesion. With the guest in the lowest form that counted on either face, r²SCAN (in some cases r²SCAN+rVV10) had the right sign in 12 of 13 cases where it lowers a measured adhesion, and in 6 of 11 where it raises one (3 of 11 before we found values on oxides' faces unsound, and stopped counting them). With the guest kept on the wire's face those were 9 of 13 and 9 of 11. Most of the measurements are loose, and a bare face can be far more reactive than a real one.", "doubts": ["Some of these results are doubtful; see the notes after them."], "with_the_guest_on_the_face_of_the_wire": {"form": "in place of Ru, in the outermost plane of the face of Ru", "r²SCAN": {"site_without_the_guest": {"neighbours": "9 Ru at a mean 2.66 Å"}, "guest_to_neighbours_A": {"Ru": [2.66, 2.66, 2.66, 2.71, 2.71, 2.71, 2.71, 2.72, 2.72]}, "largest_move_of_the_host_A": 0.04, "guest_Bader_charge_e": 0.02, "guest_Hirshfeld_moment_muB": 0.0, "change_in_work_function_eV": -0.04}, "PBEsol": {"guest_Hirshfeld_moment_muB": 0.0}, "RPBE": {"guest_Hirshfeld_moment_muB": 0.0}, "change_in_work_of_separation_eV_per_guest": {"r²SCAN": -0.21, "PBEsol": -0.19, "RPBE": -0.26}, "at_this_coverage": {"r²SCAN": {"J_m2": -0.03, "percent_of_the_clean_work": -0.6}}}, "with_the_guest_on_the_face_of_the_other_material": {"form": "added, 1.9 Å beyond the outermost plane of the face of TiN", "r²SCAN": {"guest_to_neighbours_A": {"Ti": [2.55, 2.55, 2.56], "N": [3.45, 3.45, 3.45]}, "largest_move_of_the_host_A": 0.02, "guest_Bader_charge_e": -0.75, "guest_Hirshfeld_moment_muB": 0.05, "change_in_work_function_eV": -0.21}, "PBEsol": {"guest_Hirshfeld_moment_muB": 0.09}, "RPBE": {"guest_Hirshfeld_moment_muB": 0.09}, "change_in_work_of_separation_eV_per_guest": {"r²SCAN": -0.1, "PBEsol": -0.09, "RPBE": -0.41}, "at_this_coverage": {"r²SCAN": {"J_m2": -0.02, "percent_of_the_clean_work": -0.3}}}, "notes_on_the_results": {"doubts": ["In r²SCAN, PBEsol and RPBE, on the faces, the cell without the guest is magnetic, and the guest can change its moments.", "The clean Ru parts more easily within itself, so this isn't where the joint would break, and its own atoms may also gain by staying on the other face."]}}, "structure": {"about": "The lowest form at the interface, relaxed in r²SCAN, in Å, from the guest outwards. The interface is normal to z.", "cell": [[10.817, 0.0, 0.0], [-5.409, 9.368, 0.0], [5.409, -3.123, 22.366]], "atoms": "Cu 0.00 0.00 0.00; Ti 0.14 -0.50 2.38; Ru 0.02 1.53 -2.04; Ru -1.33 -0.82 -2.03; Ru 1.35 -0.84 -2.06; Ru -2.65 -0.04 0.18; Ru 1.25 -2.35 0.16; Ru 1.42 2.26 0.09; Ru 2.67 -0.13 0.07; Ru -1.25 2.37 0.17; Ru -1.40 -2.35 0.16; Ti -2.01 1.72 2.38; Ti 0.86 2.52 2.41; Ru -2.66 1.53 -1.96; Ru 2.74 1.49 -2.01; N -0.31 1.23 3.51; Ru 0.00 -3.18 -1.97; Ti -2.80 -1.17 2.41; Ti 3.10 0.38 2.38; N 1.82 -0.89 3.52; N -1.11 -1.63 3.55; Ru 0.01 -0.03 -4.12; Ti -0.68 -3.34 2.36; Ti 2.25 -2.59 2.37; Ru 1.38 3.85 -1.99; Ru -4.02 -0.82 -1.96; Ru -1.34 3.88 -1.97; Ru 2.69 -3.16 -1.98; Ru -3.99 2.30 0.19; Ru -2.69 -3.18 -1.97; Ru 4.08 -0.84 -1.99; Ru 4.11 2.19 0.17; Ru 4.07 -2.39 0.16; N 2.59 2.02 3.53; N -3.23 0.51 3.58; Ru -1.34 2.32 -4.10; Ru -2.69 -0.03 -4.10; Ru 1.38 2.31 -4.12; Ru -1.34 -2.39 -4.10; Ru 2.73 -0.05 -4.12; Ru 1.36 -2.40 -4.11; Ti 1.36 0.78 4.72; Ti -1.54 0.06 4.75; Ti 0.55 -2.10 4.75; N 0.98 -3.78 3.55; Ru 2.72 4.59 0.17; Ru 2.70 -4.69 0.18; Ru 5.44 -0.12 0.16; N -2.39 3.40 3.56; Ti -4.85 1.05 2.37; N 0.52 4.16 3.58; Ti 3.86 3.23 2.38; Ti -0.72 2.93 4.76; N 4.71 -0.17 3.57; Ru -5.36 1.51 -1.97; Ru -4.04 3.86 -1.95; Ti 5.14 -1.85 2.42; N 0.13 -0.43 5.98; Ti -2.36 -2.81 4.77; Ti 3.45 -1.38 4.75; N -1.96 -4.48 3.57; Ti -4.04 3.90 2.39; N 3.89 -3.07 3.58; Ru -4.03 2.31 -4.08; Ru 0.02 4.65 -4.08; Ru -4.04 -2.38 -4.08; Ru 4.07 -2.39 -4.09; Ti -3.64 2.21 4.77; Ti 2.20 3.67 4.76; Ru 0.02 1.54 -6.24; Ru 1.36 -0.82 -6.24; Ru -1.36 -0.81 -6.26; N 0.95 2.45 5.99; N -1.97 1.73 6.00; Ti 4.28 1.51 4.76; Ru 5.42 -3.16 -1.97; N 3.03 0.30 5.99; N -2.79 -1.15 6.02; Ru -2.69 4.65 -4.09; Ru -5.38 -0.04 -4.08; Ti 4.24 -4.74 2.37; N -0.70 -3.30 6.01; Ti -0.30 -4.97 4.77; N 2.21 -2.59 6.00; Ti 2.63 -4.27 4.76; N -5.30 2.72 3.56; Ru 2.74 1.53 -6.23; Ru -2.69 1.53 -6.26; Ru 0.01 -3.16 -6.26; Ru -5.41 4.59 0.18; Ru 6.77 -2.40 0.15; Ru 5.50 -4.70 0.16; Ti -0.30 1.24 7.24; Ru -1.33 3.88 -6.26; Ru 1.39 3.89 -6.25; Ru -4.04 -0.82 -6.26; Ru -2.69 -3.15 -6.26; Ti 1.80 -0.91 7.24; Ru 4.09 -0.83 -6.25; Ti -1.12 -1.63 7.25; Ru 2.72 -3.16 -6.26; N -4.88 1.02 6.01; N 3.87 3.19 6.00; Ti 2.61 1.98 7.24; Ti -3.22 0.53 7.25; Ti 6.35 -0.67 4.77; Ru -6.73 3.83 -1.98; N 6.78 -2.34 3.60; N 5.11 -1.87 6.02; Ti 5.54 -3.55 4.77; Ru -6.72 2.30 -4.09; Ru -5.39 4.64 -4.09; Ti 0.97 -3.78 7.25; N 1.37 -5.47 6.01; Ru 0.00 -0.01 -8.31; Ti -2.37 3.39 7.25; Ru -5.38 1.52 -6.26; Ru -4.04 3.87 -6.26; N 1.37 0.77 8.41; Ti 7.18 -4.00 2.42; N -1.54 0.07 8.45; Ti 4.69 -0.19 7.26; N 0.56 -2.09 8.44; Ru 1.40 2.33 -8.32; Ru 2.72 -0.05 -8.33; Ru -1.33 2.33 -8.36; Ti 3.87 -3.08 7.25; N 4.28 -4.76 6.01; Ru 1.36 -2.37 -8.36; Ru -1.34 -2.34 -8.38; Ru -2.71 -0.02 -8.38; Ru 5.44 -3.16 -6.26; N -0.70 2.90 8.44; N 3.43 -1.41 8.45; N -2.35 -2.79 8.49; Ti -5.30 2.70 7.25; N -3.65 2.20 8.46; N 4.25 1.49 8.44; Ru 0.05 4.65 -8.38; Ru -4.05 2.31 -8.39; Ti 0.14 -0.41 9.59; Ru -4.04 -2.37 -8.40; Ru 4.08 -2.39 -8.38; N -0.28 -4.97 8.46; N 2.63 -4.30 8.46; Ti 0.97 2.42 9.59; Ru -2.68 4.65 -8.39; Ru -5.41 -0.05 -8.38; Ru -6.73 3.87 -6.26; Ti -1.98 1.76 9.64; Ti 3.00 0.28 9.59; Ti -2.81 -1.05 9.62; Ru -8.08 4.64 -4.09; Ti -0.67 -3.29 9.63; N 7.20 -4.02 6.02; Ti 6.78 -2.35 7.29; Ti 2.18 -2.64 9.64; Ru 1.31 -0.78 -10.41; Ru 0.06 1.60 -10.41; N 6.32 -0.68 8.49; Ru -1.36 -0.69 -10.51; Ti 5.95 -5.24 7.26; N 5.56 -3.60 8.49; Ru 2.74 1.48 -10.41; Ti 3.91 3.17 9.64; Ru -2.68 1.62 -10.51; Ru 0.01 -3.11 -10.52; Ru -6.73 2.31 -8.36; Ru -5.39 4.67 -8.39; Ti 5.04 -1.95 9.62; Ti 1.37 -5.48 9.63; Ru 4.00 -0.88 -10.51; Ru -1.31 3.88 -10.52; Ru 1.48 3.86 -10.51; Ru 2.66 -3.17 -10.51; Ru -2.66 -3.10 -10.54; Ru -4.08 -0.80 -10.54; Ti 5.90 1.02 9.63; Ti 4.29 -4.81 9.63; Ru -4.04 3.89 -10.51; Ru -5.41 1.53 -10.52; Ru 5.45 -3.18 -10.54; Ti 8.87 -4.51 7.25; Ru -8.07 4.68 -8.38; Ti 7.30 -4.07 9.62; N 7.63 -5.73 8.45; Ru -6.68 3.85 -10.51"}, "run_times": ["relaxations with the learned potential PET-MAD, which propose the guest's sites, 3 runs (96 to 187 atoms): 99 to 236 s each on 16 vCPUs (AMD EPYC).", "r²SCAN relaxation, 4 runs (96 to 187 atoms): 80 to 395 s each on 8 vCPUs (AMD EPYC).", "r²SCAN single point, with a search for lower electronic states, in the DFT code, 2 runs (96 atoms): 664 to 1,119 s each on 8 vCPUs (AMD EPYC).", "PBEsol stresses of the perfect crystal, for its lattice, in the DFT code (2 atoms): 13 s on 16 vCPUs (AMD EPYC).", "PBEsol single point, with a search for lower electronic states, in the DFT code, 2 runs (96 atoms): 550 to 578 s each on 8 vCPUs (AMD EPYC).", "RPBE stresses of the perfect crystal, for its lattice, in the DFT code (2 atoms): 13 s on 16 vCPUs (AMD EPYC).", "RPBE single point, with a search for lower electronic states, in the DFT code, 2 runs (96 atoms): 554 to 588 s each on 8 vCPUs (AMD EPYC, Intel Xeon).", "r²SCAN relaxation, 8 runs (187 atoms): 257 to 406 s each on 16 vCPUs (AMD EPYC, Intel Xeon).", "r²SCAN single point, with a search for lower electronic states, in the DFT code, 4 runs (187 atoms): 74 to 130 s each on one H200.", "r²SCAN single point, with a search for lower electronic states, in the DFT code, 6 runs (187 atoms): 1,959 to 2,348 s each on 16 vCPUs (AMD EPYC, Intel Xeon).", "r²SCAN single point, with a search for lower electronic states, in the DFT code, in which at least one calculation stopped for want of memory (187 atoms): 1,790 s on 16 vCPUs (AMD EPYC).", "PBEsol single point, with a search for lower electronic states, in the DFT code, 3 runs (187 atoms): 45 to 73 s each on one H200.", "RPBE single point, with a search for lower electronic states, in the DFT code, 2 runs (187 atoms): 47 to 50 s each on one H200.", "RPBE single point, with a search for lower electronic states, in the DFT code, 3 runs (187 to 188 atoms): 42 to 76 s each on one H100.", "r²SCAN relaxation, 3 runs (187 atoms): 43 to 51 s each on one H200.", "r²SCAN relaxation, in which at least one calculation stopped for want of memory, 2 runs: 491 to 903 s each on 16 vCPUs (AMD EPYC, Intel Xeon).", "r²SCAN relaxation, 2 runs (188 atoms): 1,058 to 2,220 s each on 32 vCPUs (Intel Xeon).", "r²SCAN single point, with a search for lower electronic states, in the DFT code (188 atoms): 10,573 s on 32 vCPUs (Intel Xeon).", "PBEsol single point, with a search for lower electronic states, in the DFT code, 2 runs (187 to 188 atoms): 51 to 58 s each on one H100."]}